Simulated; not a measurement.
{"material": "amorphous Hf₈₁Si₁₀Zr₉ oxide", "nominal_atomic_percent": {"Hf": 27.0, "O": 66.67, "Si": 3.33, "Zr": 3.0}, "how_its_cells_were_made": "The learned potential PET-MAD-S 1.6 cooled 6 melts of about 100 atoms (starting temperature 4200 to 4500 K) at 92 to 98 K/ps, with its pressure corrected to DFT's, to 45% of their starting temperature, and then to 300 K in a few ps. VASP, in r²SCAN+rVV10 without spin, then relaxed each glass's atoms and volume at 0 K. Springs kept the hot anions from pairing. So fast a quench leaves more disorder than a real glass has, and the composition may really crystallise or unmix.", "cells": 6, "density": {"method": "The volume that VASP's r²SCAN+rVV10 gave after the learned potential's quench.", "known_error": "It was 4% from the measured density (root mean square) in 45 oxide glasses and dense films.", "g_per_cm3": 8.51}, "thermal_conductivity": {"method": "Calculated by the harmonic theory of Allen and Feldman, in r²SCAN+rVV10 without spin, by our plane-wave PAW DFT code. That relaxed each cell's atoms again at its volume, to 0.003 eV/Å, and found its force constants by perturbation theory, at 500 eV and Γ. They were interpolated to 4×4×4 wavevectors, with the long-ranged forces of the Born charges. A mode's diffusivity sums its couplings to the others by the heat flux, and we gave that sum's delta function a Gaussian's standard deviation of 1.1 to 1.2 meV, which is four spacings of the lower half of the modes. The modes have Bose–Einstein statistics, and the structure is frozen at every temperature. Anharmonicity, the long free paths of sound waves, any electrons' heat and a film's interfaces are left out.", "known_error": "It usually reads low, and it failed its check on films. For about 55 bulk oxide glasses at room temperature, it gave a median 0.8 of the measured value, and 0.65 to 1.1 for eight in ten. About a quarter of those were measured as diffusivities, which we multiplied by our own heat capacities. For 19 oxide and nitride films the median was 0.8 too, but that range was 0.5 to 1.6, and it predicted the changes between one laboratory's films no better than assuming none. In–Zn and In–Ga–Zn oxides read 0.45 to 0.75, and no oxide of Hf or Zr could be checked. Other temperatures are nearly unchecked, and the cold values can be much lower still, as Si₃N₄'s was at 100 K.", "numerical_tests": "In tests on three to fourteen oxide cells each, other k-points, a higher cutoff or HSE06 moved the value at 300 K by under 2%. Twice the atoms moved Al₂O₃'s by 2%, and SiO₂'s by −1 ± 8%. VASP's force constants, with our own sum, agreed within 3% in two cells.", "cautions": ["Some of these results are doubtful; see the notes after them."], "at_300_k_w_per_m_k": 0.824, "its_standard_error_over_the_cells": 0.01, "by_cell_at_300_k_w_per_m_k": {"1": 0.855, "2": 0.78, "3": 0.824, "4": 0.85, "5": 0.808, "6": 0.83}, "thermal_diffusivity_at_300_k_mm2_per_s": 0.328, "by_temperature_w_per_m_k": {"100 K": 0.4, "150 K": 0.556, "200 K": 0.674, "250 K": 0.762, "300 K": 0.824, "400 K": 0.903, "500 K": 0.948, "600 K": 0.974}, "notes_on_the_results": {"cautions": ["In cells 2 and 5, some interpolated modes away from Γ are imaginary, and are left out."]}}, "minimum_thermal_conductivity": {"method": "Cahill and Pohl's formula, for comparison, with the speeds of sound from Voigt's averages of VASP's r²SCAN+rVV10 elastic constants. For those a learned potential proposed how the ions follow a strain.", "known_error": "For about 75 oxides and nitrides, the value at 300 K was a median 1.0 times the measured one, and 0.7 to 1.6 for eight in ten. Such cells' Young's moduli average about a fifth under the measured ones, so the speeds are probably a tenth low.", "longitudinal_and_transverse_speeds_km_per_s": [4.94, 2.58], "at_300_k_w_per_m_k": 0.95, "at_high_temperature_w_per_m_k": 1.1}, "thermodynamics": {"method": "Our harmonic sums over the same r²SCAN+rVV10 modes of our DFT code, at constant volume.", "known_error": "They weren't checked against measurements. They leave out anharmonicity, expansion, the glass transition and the configurational entropy.", "heat_capacity_j_per_g_k": {"100 K": 0.122, "150 K": 0.183, "200 K": 0.231, "250 K": 0.268, "300 K": 0.295, "400 K": 0.331, "500 K": 0.352, "600 K": 0.364}, "vibrational_entropy_at_300_k_j_per_k_and_mole_of_atoms": 19.5, "zero_point_energy_mev_per_atom": 71.3}, "vibrations": {"method": "Our sums over the same harmonic r²SCAN+rVV10 modes and Allen–Feldman diffusivities of our DFT code, with the cells pooled. A participation ratio is 1 where all atoms share a mode's energy equally.", "known_error": "They weren't checked against measurements. In four cells of various glasses, VASP's wavenumbers agreed within about 5 cm⁻¹ (root mean square). So small a cell describes the lowest band poorly, and overstates a localised mode's participation ratio.", "columns": ["per cent of the modes", "their mean diffusivity in mm²/s", "per cent of the conductivity at 300 K", "their mean participation ratio at Γ", "per cent of the infrared intensity at Γ, by the Born charges of every cell"], "by_wavenumber_per_cm": {"0 to 100": [9.3, 0.535, 20.2, 0.22, 0.8], "100 to 200": [18.4, 0.361, 26.3, 0.28, 4.4], "200 to 300": [14.9, 0.26, 14.2, 0.35, 16.7], "300 to 400": [13.6, 0.296, 13.1, 0.35, 25.2], "400 to 500": [13.5, 0.299, 11.5, 0.33, 19.1], "500 to 600": [12.0, 0.285, 8.2, 0.3, 14.3], "600 to 700": [7.2, 0.292, 4.1, 0.27, 6.2], "700 to 800": [5.7, 0.225, 2.0, 0.19, 4.4], "800 to 900": [2.6, 0.086, 0.3, 0.06, 2.7], "900 to 1000": [2.0, 0.058, 0.1, 0.05, 3.4], "1000 to 1100": [0.8, 0.088, 0.0, 0.04, 2.4], "1100 to 1200": [0.1, 0.037, 0.0, 0.02, 0.4]}}, "dielectric_response": {"method": "Perturbation theory in r²SCAN+rVV10 by our DFT code, on a shifted 2×2×2 mesh, with the ions' part from the harmonic modes at Γ. One soft mode can dominate that part in a cell, so these are medians over every cell.", "known_error": "These weren't themselves checked against measurements. In 356 oxide cells both constants were a median 2% above those of a method in VASP, whose static constant erred by about 25% against measured oxides. That one was 1.6 to 1.8 times too high for five of nine films with much La or Zr, and only 0.4 to 0.6 of the four highest measured constants, those of Nb₂O₅, SrTa₂O₆, LaLuO₃ and a bismuth borate.", "electronic_dielectric_constant": 4.23, "static_dielectric_constant": 18.3, "mean_born_charges_e": {"Hf": 4.99, "O": -2.43, "Si": 3.66, "Zr": 4.99}}, "run_times": ["r²SCAN+rVV10 relaxation, perturbation theory with a field and Allen–Feldman sums in our DFT code, 6 runs (99 to 102 atoms): 712 to 793 s each on 16 vCPUs (AMD EPYC)."]}